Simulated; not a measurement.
{"series": "Crystals of M(cod)(C6H4F2) (cod is C1CC=CCCC=C1; C6H4F2 is Fc1ccc(F)cc1)", "what_changes": "the metal M, or the crystal's form", "about": "These values are gathered from the members' own records, and the series may have further members that aren't given here. A pair of members is compared in the methods that have both. The methods disagree on it if two put it in opposite orders, each by more than any stated margin, and it's otherwise too close to tell if one is within that margin. Signs are counted likewise. A percentage is null where the mean size is within the margin. Agreement between methods doesn't show that they're right.", "quantities": [{"quantity": "the static energy of sublimation, in kJ/mol", "methods_and_checks": ["Plane-wave PAW DFT in VASP 6.6.1, at 520 eV, without spin–orbit coupling. rev-vdW-DF2 relaxed the crystal, with its cell and in its starting symmetry unless a mode at Γ proved clearly unstable, and the free molecule. r²SCAN-D4, r²SCAN+rVV10 and, in all but the dearest crystals, PBE0-D4 are single points on those structures. The compound is taken to stay this crystal and to evaporate whole: melting, other crystal forms, the loss of a ligand and decomposition weren't calculated, so a value doesn't show that it can be sublimed. In a check against measurements, rev-vdW-DF2 met our marks for enthalpies and temperatures, but missed our mark for changes between like compounds. They're mostly halides, carbonyls, cyclopentadienyls and β-diketonates, with no amide or alkoxide. Some vibrations, single points and gases' shapes were redone after its first scores. On 69 measured crystals the enthalpy's mean error was 13% in rev-vdW-DF2, 13% in r²SCAN-D4, 19% in r²SCAN+rVV10 and 11% in PBE0-D4, with biases of +8%, +3%, +17% and +3%. Part of that is the measurements', as two of one compound differ by 13% on average, in the 39 that have several. In rev-vdW-DF2 the change between 92 like pairs was off by 14 kJ/mol (81% of its mean size), with the right sign in 40 of the 53 changes of 10 kJ/mol or more. On 29, the kelvins at which a measured pressure is reached were off by 8%, 12%, 8% and 12%, in that order of methods, and the pressures by a mean 1.0, 1.6, 1.0 and 1.7 powers of ten. For the 16 metal-organics, hypothetical packings included, log10 of the calculated pressure over the measured one averaged +1.2, +1.9, +0.1 and +2.4, and 9 M(acac)3's entropies of sublimation were 12 to 20% too high, which r²SCAN+rVV10's high enthalpies offset. Hypothetical packings were off by 24% in 25 enthalpies and 15% in 6 temperatures, in rev-vdW-DF2. The worst temperature, ZrBr4's, was off by -44%."], "members": [{"member": "Ru(cod)(C6H4F2) in P2_12_12_1, COD 4069668", "rev-vdW-DF2": 105.0, "r²SCAN-D4": 95.6, "r²SCAN+rVV10": 113.9, "PBE0-D4": 90.1}, {"member": "Os(cod)(C6H4F2) in P2_12_12_1, hypothetical, packed as its analogue in COD 4069668", "rev-vdW-DF2": 106.3, "r²SCAN-D4": 97.2, "r²SCAN+rVV10": 115.0, "PBE0-D4": 93.2}], "agreement": {"margin": 2.0, "all methods": {"on_each_member's_sign": {"agree": 2, "disagree": 0}, "on_each_pair's_order": {"agree": 0, "disagree": 0, "too_close_to_tell": 1}}, "r²SCAN-D4 against rev-vdW-DF2": {"on_each_member's_sign": {"agree": 2, "disagree": 0}, "on_each_pair's_order": {"agree": 0, "disagree": 0, "too_close_to_tell": 1}, "mean_difference": -9.25, "mean_absolute_difference_as_percent_of_the_mean_size": 8.8, "mean_absolute_difference_in_changes_between_members_as_percent_of_their_mean_size": null}, "r²SCAN+rVV10 against rev-vdW-DF2": {"on_each_member's_sign": {"agree": 2, "disagree": 0}, "on_each_pair's_order": {"agree": 0, "disagree": 0, "too_close_to_tell": 1}, "mean_difference": 8.8, "mean_absolute_difference_as_percent_of_the_mean_size": 8.3, "mean_absolute_difference_in_changes_between_members_as_percent_of_their_mean_size": null}, "PBE0-D4 against rev-vdW-DF2": {"on_each_member's_sign": {"agree": 2, "disagree": 0}, "on_each_pair's_order": {"agree": 0, "disagree": 0, "too_close_to_tell": 1}, "mean_difference": -14.0, "mean_absolute_difference_as_percent_of_the_mean_size": 13.3, "mean_absolute_difference_in_changes_between_members_as_percent_of_their_mean_size": null}}}]}